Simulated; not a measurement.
{"property": "hyperfine couplings of a paramagnetic defect, as ESR and ENDOR would see them", "host": "crystalline InGaZnO₄, with Ga and Zn ordered in rows", "formula": "InGaZnO4", "defect": "Hf on a site of In next to a vacancy of In", "symbol": "Hf_In–v_In", "charge": -1, "spin_S": "1/2", "lies_on": "site 1 of In's 2 kinds (6 O at a mean 2.19 Å in the crystal) and site 2 of In's 2 kinds (6 O at a mean 2.19 Å in the crystal)", "method": "Every coupling is calculated by DFT, and not measured, in the plane-wave PAW program VASP 6.6.1 (a patched build), with the tensors as in Szász, Hornos, Marsman and Gali (Phys. Rev. B 88, 075202). Each is under its method's name: the screened hybrid HSE06; DD-PBE0, an unscreened hybrid with a share of 1/ε∞ = 0.247 of exact exchange (with ε∞ from r²SCAN in our DFT code); the meta-GGA r²SCAN; or the GGA PBEsol. With less exact exchange a trapped carrier tends to spread further. The cell has 168 sites, on r²SCAN's lattice from our DFT code, with the Γ point alone, a cutoff of 405 eV and the PAW files Ga_d_GW, Hf_sv, In_d, O and Zn_GW. The starting structure and the spin came from an earlier search over sites, shapes and spins, in r²SCAN and HSE06 in our DFT code. HSE06 relaxed it at that spin, aiming at forces under 0.05 eV/Å. Each method was then made self-consistent at that one structure and spin, from HSE06's orbitals. The contact term includes VASP's perturbative term for the core's polarisation at O, which VASP finds with a GGA's potential in every method. It leaves out the frozen core's polarisation at Ga, Hf, In and Zn. No quadrupole coupling is given for Hf, as the field gradient there depends too much on the PAW file or on spin–orbit coupling. The calculation is scalar-relativistic, with no spin–orbit coupling, and so has no g shift and no orbital term. It has no vibrations either. Nuclear spins, moments and abundances are from EasySpin's table, after Stone (IAEA INDC(NDS)-0658 and 0650). For Zn the quadrupole moment is from Stone's later table (INDC(NDS)-0833).", "lab_check": "For nuclei other than transition-metal guests' own, the method passed its check against 73 measured couplings of 45 centres: HSE06's median error in a coupling's size was 7%, with 65 within 30%. DD-PBE0's was 7%, r²SCAN's 10% and PBEsol's 19%. HSE06's median error in 16 measured quadrupole couplings' sizes was 8%, and 58 of 71 centres had the point group of their source's model. Signs weren't checked, and many of the measured values were read from abstracts or from others' tables. Another 8 measured centres have no finished calculation.", "known_error": "In tests in HSE06 on a few centres, the largest coupling of the atom with the most spin changed by up to 7% in a cell twice as large (5 centres, in SiC, AlN, Si₃N₄ and HfO₂), by up to 3% with a higher cutoff and finer grids (9 centres), and by under 1% when relaxed further (10). In the first two of those tests, weaker couplings changed by up to 11% and 6%. All of those were at the Γ point. For five more centres in smaller cells of InGaZnO₄, In₂O₃ and ZnO, three of them at a mean-value point, the higher cutoff and finer grids changed none by over 4%. In narrower gaps the spin reaches further, and the errors are larger: for Se⁺ in Si, in PBEsol, 512 sites on a mesh changed the nearest Si's coupling by about 20%, and a weaker one by over a factor of two. Each PAW file was tested on a few small radicals or free ions, against all-electron X2C in PySCF in the same functional, with the coupling's operator by our own code. Each isotope below has VASP's error in a for the worst test with s-like spin, and for the worst with pure p or d spin, whose a comes from polarisation alone, where there was such a test. Those errors are percentages of the all-electron HSE06 value, and a positive one lies on the side away from zero. With p or d spin, much of r²SCAN's and PBEsol's difference from HSE06 in a is this error in the core's treatment, so b and the atoms' spins compare the functionals more fairly. The field gradients weren't tested in that way. Quadrupole couplings of B, Zn, Ga, Ge and In may be somewhat off. Searching 61 defects again, with three times the random moves, found a lower state at 7 of their 183 stable charges (4%).", "definitions": "Couplings are for H = S·A·I, with the state's whole spin S, and include the sign of the isotope's magnetic moment. The isotropic part a is the contact term. The axial part b is half of the dipolar principal value of largest size, so an axial tensor has a + 2b along its axis and a − b across it. At g = 2, 28.0 MHz splits a line by 1 mT. Vzz is the electric field gradient's principal value of largest size, and η is |Vxx − Vyy|/|Vzz|. In the methods other than HSE06, b and Vzz are from the principal values whose axes lie nearest to HSE06's. An atom's spin is the net spin, in electrons, of all the space that is nearer to it than to any other atom, so a vacancy's is shared among its neighbours. The parts by angular momentum are those within its PAW sphere, which misses much of a diffuse orbital and can take in some of a neighbour's. Places are in Å from the defect's middle. They and the axes are in the Cartesian frame of the primitive cell below. A small v is a vacancy.", "structure_in_HSE06": {"in_words": "One Hf lies on a 6-fold site of In, with 6 O at 1.96 to 2.25 Å. A 6-fold site of In is empty, 3.21 Å from the Hf.", "atoms_as_element_x_y_z_spin": ["Hf -1.60 -0.01 0.00 0.00", "O -0.32 -1.01 -1.09 0.00", "O -0.34 1.00 1.20 0.00", "O -1.77 -1.84 1.02 0.00", "O -1.69 1.83 -1.03 0.00", "O -3.35 0.89 0.96 0.00", "O -3.33 -0.91 -1.13 0.00", "O 3.41 1.04 1.13 0.93", "O 1.62 2.10 -1.17 0.01", "O 1.57 -2.12 1.18 0.00", "O 3.46 -1.02 -1.21 0.01"]}, "spin_on_all_atoms_by_element": {"HSE06": {"Ga": 0.0, "Hf": 0.0, "In": -0.01, "O": 1.0, "Zn": 0.01}, "DD-PBE0": {"Ga": 0.0, "Hf": 0.0, "In": -0.01, "O": 1.0, "Zn": 0.01}, "r²SCAN": {"Ga": 0.0, "Hf": 0.0, "In": -0.01, "O": 0.99, "Zn": 0.03}, "PBEsol": {"Ga": 0.0, "Hf": 0.0, "In": -0.01, "O": 0.95, "Zn": 0.06}}, "isotopes": {"¹⁷⁷Hf": {"I": "7/2", "γ/2π_MHz/T": 1.728, "Q_barn": 3.37, "natural_abundance_percent": 18.6, "tests_on_radicals": {"with pure d spin": "none", "with s-like spin": {"all_electron_a_in_HSE06_MHz": 511, "VASP's_error_percent": {"HSE06": 10, "r²SCAN": 10, "PBEsol": 12}}, "VASP's_error_in_b_in_HSE06_percent": -7}}, "¹⁷O": {"I": "5/2", "γ/2π_MHz/T": -5.774, "Q_barn": -0.0256, "natural_abundance_percent": 0.038, "tests_on_radicals": {"with s-like spin": {"all_electron_a_in_HSE06_MHz": -275, "VASP's_error_percent": {"HSE06": 3, "r²SCAN": 15, "PBEsol": 6}}, "with pure p spin": {"all_electron_a_in_HSE06_MHz": -58.8, "VASP's_error_percent": {"HSE06": 5, "r²SCAN": 69, "PBEsol": 19}}, "VASP's_error_in_b_in_HSE06_percent": 2}}, "¹¹⁵In": {"I": "9/2", "γ/2π_MHz/T": 9.386, "Q_barn": 0.77, "natural_abundance_percent": 95.71, "tests_on_radicals": {"with s-like spin": {"all_electron_a_in_HSE06_MHz": 3007, "VASP's_error_percent": {"HSE06": -3, "r²SCAN": 0, "PBEsol": 1}}, "with pure p spin": {"all_electron_a_in_HSE06_MHz": -489, "VASP's_error_percent": {"HSE06": -3, "r²SCAN": 2, "PBEsol": -2}}, "VASP's_error_in_b_in_HSE06_percent": 0}}, "⁶⁷Zn": {"I": "5/2", "γ/2π_MHz/T": 2.669, "Q_barn": 0.122, "natural_abundance_percent": 4.1, "tests_on_radicals": {"with s-like spin": {"all_electron_a_in_HSE06_MHz": 577, "VASP's_error_percent": {"HSE06": -2, "r²SCAN": -1, "PBEsol": 0}}, "VASP's_error_in_b_in_HSE06_percent": 3}}, "⁶⁹Ga": {"I": "3/2", "γ/2π_MHz/T": 10.248, "Q_barn": 0.171, "natural_abundance_percent": 60.108, "tests_on_radicals": {"with s-like spin": {"all_electron_a_in_HSE06_MHz": 1783, "VASP's_error_percent": {"HSE06": -1, "r²SCAN": -3, "PBEsol": 0}}, "with pure p spin": {"all_electron_a_in_HSE06_MHz": -310, "VASP's_error_percent": {"HSE06": 22, "r²SCAN": 31, "PBEsol": 5}}, "VASP's_error_in_b_in_HSE06_percent": -2}}}, "about_the_shells": "No symmetry was imposed on the runs. The approximate point group has those of the crystal's operations that keep the nearby atoms within 0.07 Å (0.2 Å in a flexible network, if its bonds match), and the main spins and their couplings within 15%, in HSE06 or on a mesh if one was run. Spins and tensors are averaged over it, since the supercell and its k-point often have less symmetry than the defect. Where they split like nuclei by more than that, the group found is too low. A shell is the nuclei of one element that lie about as far from the defect's middle and whose principal values match within about 5% of the largest, by symmetry or by chance. Its values are their mean, and its place, neighbours and axis are those of one of them. Only the defect's own atoms, those with the most spin and the most strongly coupled are given, and none that lies nearly as close to the defect's image in the next cell. The values are for one frozen structure, whose spin can be gathered on fewer atoms than ESR finds. A real centre that hops or tunnels between like distortions shows their average, and one on another of the host's sites may differ.", "approximate_point_group": "C1", "shells": [{"nucleus": "¹⁷⁷Hf", "count": 1, "role": "the defect's own", "place_Å": "-1.60 -0.01 0.00", "from_the_nearest_atom_with_the_most_spin_Å": 5.24, "neighbours": "6 O at 1.96 to 2.25 Å", "spin_on_each_atom": {"HSE06": 0.0, "DD-PBE0": 0.0, "r²SCAN": 0.0, "PBEsol": 0.0}, "isotropic_a_MHz": {"HSE06": -0.09, "DD-PBE0": -0.1, "r²SCAN": -0.18, "PBEsol": -0.4}, "axial_b_MHz": {"HSE06": 0.03, "DD-PBE0": 0.03, "r²SCAN": 0.02, "PBEsol": 0.03}, "principal_values_in_HSE06_MHz": [-0.12, -0.11, -0.04]}, {"nucleus": "¹⁷O", "count": 1, "role": "the one with the most spin in HSE06", "place_Å": "3.41 1.04 1.13", "neighbours": "1 Zn at 2.02 Å and 2 In at 2.23 Å", "spin_on_each_atom": {"HSE06": 0.926, "DD-PBE0": 0.927, "r²SCAN": 0.796, "PBEsol": 0.572}, "spin_in_its_sphere_in_HSE06": {"s": 0.013, "p": 0.724}, "isotropic_a_MHz": {"HSE06": -50.3, "DD-PBE0": -50.3, "r²SCAN": -93.0, "PBEsol": -20.7}, "core's_part_of_a_in_HSE06_MHz": 114, "axial_b_MHz": {"HSE06": -133, "DD-PBE0": -133, "r²SCAN": -116, "PBEsol": -81.6}, "principal_values_in_HSE06_MHz": [-316, 83.0, 82.1], "axis_of_b_in_HSE06": "0.80 0.46 0.39", "quadrupole_coupling_eQVzz/h_MHz": {"HSE06": -14.6, "DD-PBE0": -14.6, "r²SCAN": -12.2, "PBEsol": -7.87}, "η_in_HSE06": 0.02}, {"nucleus": "¹¹⁵In", "count": 1, "place_Å": "3.24 2.89 -0.09", "from_the_nearest_atom_with_the_most_spin_Å": 2.23, "neighbours": "6 O at 2.10 to 2.26 Å", "spin_on_each_atom": {"HSE06": -0.005, "DD-PBE0": -0.005, "r²SCAN": -0.006, "PBEsol": -0.004}, "spin_in_its_sphere_in_HSE06": {"s": -0.003, "p": -0.005}, "isotropic_a_MHz": {"HSE06": -78.3, "DD-PBE0": -77.0, "r²SCAN": -80.6, "PBEsol": -85.4}, "axial_b_MHz": {"HSE06": -2.16, "DD-PBE0": -2.13, "r²SCAN": -2.42, "PBEsol": -1.72}, "principal_values_in_HSE06_MHz": [-82.7, -76.7, -75.6], "axis_of_b_in_HSE06": "-0.02 0.78 -0.62", "quadrupole_coupling_eQVzz/h_MHz": {"HSE06": 160, "DD-PBE0": 161, "r²SCAN": 147, "PBEsol": 143}, "η_in_HSE06": 0.5}, {"nucleus": "¹¹⁵In", "count": 1, "place_Å": "4.93 -0.03 -0.10", "from_the_nearest_atom_with_the_most_spin_Å": 2.23, "neighbours": "6 O at 2.09 to 2.27 Å", "spin_on_each_atom": {"HSE06": -0.005, "DD-PBE0": -0.005, "r²SCAN": -0.006, "PBEsol": -0.004}, "spin_in_its_sphere_in_HSE06": {"s": -0.003, "p": -0.005}, "isotropic_a_MHz": {"HSE06": -75.1, "DD-PBE0": -73.7, "r²SCAN": -78.1, "PBEsol": -83.9}, "axial_b_MHz": {"HSE06": -2.13, "DD-PBE0": -2.11, "r²SCAN": -2.4, "PBEsol": -1.69}, "principal_values_in_HSE06_MHz": [-79.4, -73.5, -72.5], "axis_of_b_in_HSE06": "0.66 -0.41 -0.63", "quadrupole_coupling_eQVzz/h_MHz": {"HSE06": 159, "DD-PBE0": 159, "r²SCAN": 143, "PBEsol": 136}, "η_in_HSE06": 0.57}, {"nucleus": "⁶⁷Zn", "count": 1, "place_Å": "3.22 0.94 3.14", "from_the_nearest_atom_with_the_most_spin_Å": 2.02, "neighbours": "5 O at 1.97 to 2.20 Å", "spin_on_each_atom": {"HSE06": 0.007, "DD-PBE0": 0.007, "r²SCAN": 0.024, "PBEsol": 0.042}, "spin_in_its_sphere_in_HSE06": {"s": -0.004, "p": -0.004, "d": 0.014}, "isotropic_a_MHz": {"HSE06": -17.7, "DD-PBE0": -17.5, "r²SCAN": -26.7, "PBEsol": -23.4}, "axial_b_MHz": {"HSE06": 1.96, "DD-PBE0": 1.96, "r²SCAN": 4.05, "PBEsol": 5.95}, "principal_values_in_HSE06_MHz": [-19.9, -19.4, -13.7], "axis_of_b_in_HSE06": "-0.47 -0.27 0.84", "quadrupole_coupling_eQVzz/h_MHz": {"HSE06": -6.37, "DD-PBE0": -6.36, "r²SCAN": -8.94, "PBEsol": -10.1}, "η_in_HSE06": 0.55}, {"nucleus": "¹¹⁵In", "count": 1, "place_Å": "4.94 5.74 0.04", "from_the_nearest_atom_with_the_most_spin_Å": 5.07, "neighbours": "6 O at 2.14 to 2.22 Å", "spin_on_each_atom": {"HSE06": 0.0, "DD-PBE0": 0.0, "r²SCAN": 0.0, "PBEsol": 0.0}, "isotropic_a_MHz": {"HSE06": -5.29, "DD-PBE0": -5.12, "r²SCAN": -6.13, "PBEsol": -5.48}, "axial_b_MHz": {"HSE06": 0.25, "DD-PBE0": 0.25, "r²SCAN": 0.26, "PBEsol": 0.22}, "principal_values_in_HSE06_MHz": [-5.62, -5.45, -4.79], "axis_of_b_in_HSE06": "0.00 0.82 -0.58", "quadrupole_coupling_eQVzz/h_MHz": {"HSE06": 157, "DD-PBE0": 157, "r²SCAN": 149, "PBEsol": 150}, "η_in_HSE06": 0.94}, {"nucleus": "¹¹⁵In", "count": 1, "place_Å": "0.01 2.79 0.00", "from_the_nearest_atom_with_the_most_spin_Å": 3.99, "neighbours": "6 O at 2.11 to 2.26 Å", "spin_on_each_atom": {"HSE06": 0.0, "DD-PBE0": 0.0, "r²SCAN": 0.0, "PBEsol": 0.0}, "isotropic_a_MHz": {"HSE06": -3.22, "DD-PBE0": -3.11, "r²SCAN": -8.81, "PBEsol": -13.1}, "axial_b_MHz": {"HSE06": 0.24, "DD-PBE0": 0.24, "r²SCAN": 0.2, "PBEsol": 0.12}, "principal_values_in_HSE06_MHz": [-3.49, -3.44, -2.74], "axis_of_b_in_HSE06": "0.85 -0.40 0.33", "quadrupole_coupling_eQVzz/h_MHz": {"HSE06": -132, "DD-PBE0": -132, "r²SCAN": -125, "PBEsol": -126}, "η_in_HSE06": 0.96}, {"nucleus": "⁶⁹Ga", "count": 1, "place_Å": "4.96 0.04 5.56", "from_the_nearest_atom_with_the_most_spin_Å": 4.8, "neighbours": "5 O at 1.87 to 2.17 Å", "spin_on_each_atom": {"HSE06": 0.0, "DD-PBE0": 0.0, "r²SCAN": 0.0, "PBEsol": 0.0}, "isotropic_a_MHz": {"HSE06": -3.13, "DD-PBE0": -3.06, "r²SCAN": -7.75, "PBEsol": -9.49}, "axial_b_MHz": {"HSE06": 0.21, "DD-PBE0": 0.21, "r²SCAN": 0.31, "PBEsol": 0.41}, "principal_values_in_HSE06_MHz": [-3.37, -3.31, -2.71], "axis_of_b_in_HSE06": "0.28 -0.22 0.93", "quadrupole_coupling_eQVzz/h_MHz": {"HSE06": 8.46, "DD-PBE0": 8.48, "r²SCAN": 8.06, "PBEsol": 7.28}, "η_in_HSE06": 0.73}], "agreement_between_methods": {"about": "Each is against HSE06. The overlap is 1 − Σ|s − s′|/Σ(|s| + |s′|) over all atoms, and is 1 where their spins are the same. The counts and the mean are over the shells above that have a principal value of 5 MHz or more in HSE06, and the mean is of the changes' sizes, in the principal value whose axis lies nearest to that of HSE06's largest. DD-PBE0 has nearly HSE06's share of exact exchange in this host, so their agreement is little test.", "DD-PBE0": {"overlap_of_the_atoms'_spins": 1.0, "shells_with_the_same_sign_of_a": "5 of 5", "same_strongest_shell": true, "mean_change_in_the_largest_principal_value_percent": 2}, "r²SCAN": {"overlap_of_the_atoms'_spins": 0.86, "shells_with_the_same_sign_of_a": "5 of 5", "same_strongest_shell": true, "mean_change_in_the_largest_principal_value_percent": 18}, "PBEsol": {"overlap_of_the_atoms'_spins": 0.64, "shells_with_the_same_sign_of_a": "5 of 5", "same_strongest_shell": true, "mean_change_in_the_largest_principal_value_percent": 24}}, "host_crystal": {"space_group": "P2/m", "primitive_cell_Å": ["6.6346 0.0248 0.0275", "-1.6479 2.8543 0.0000", "1.6985 0.9806 8.6074"], "supercell_matrix": [[-2, -3, 1], [0, 3, -1], [-1, -3, -1]], "nearest_image_Å": 13.2}, "run_times": ["a rough start in PBEsol or PBEsol+U, an HSE06 relaxation, and the couplings in HSE06 and then in the three other methods, in VASP (167 atoms): 11,780 s on 32 vCPUs (AMD EPYC)."]}